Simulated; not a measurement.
{"formula": "BaCdBiF", "space_group": "P4/nmm", "property": "band gap under pressure", "method": {"name": "r²SCAN+rVV10, from cells of slightly less and more volume with the shape and atoms relaxed, at 0 K", "program": "dft", "known_error": "In our tests of r²SCAN on nine mostly stiff crystals without moments, the gap's dE/d ln V was on average 1.0 eV from the measured one and its dE/dP 7 meV per GPa, though a soft crystal's error per GPa can be many times that."}, "notes": ["The remaining notes are on the crystal's structure and ground state.", "Without spin–orbit coupling, the gap in r²SCAN+rVV10 of a compound of Pb, Bi or Po can be far wider than the real one, as it is in PbTe and Bi₂Te₃.", "With spin–orbit coupling a gap in r²SCAN+rVV10 is usually too narrow, so it needn't be nearer the real one than the gap without."], "caution": "Some of these results are doubtful; see the notes after them.", "structure": {"origin_choice": 2, "cell": {"a": 4.661, "c": 9.686}, "sites": [["Ba", "2c", 0.25, 0.25, 0.3634], ["Cd", "2a", 0.75, 0.25, 0], ["Bi", "2c", 0.25, 0.25, 0.806], ["F", "2b", 0.75, 0.25, 0.5]], "relaxed_in": "r²SCAN+rVV10", "starting_structure": "a calculated one, made by putting other elements into a structure from the Materials Project or the Crystallography Open Database and relaxing it with the learned potential PET-OMat"}, "values": {"gap_slope_with_pressure_meV_per_GPa": -14.2, "gap_slope_with_log_volume_eV": 0.58, "least_direct_gap_slope_with_log_volume_eV": 0.58, "hydrostatic_bulk_modulus_GPa": 40.9}, "ground_state": {"method": "r²SCAN+rVV10", "program": "dft", "energy_above_hull_meV_per_atom": 0, "band_gap_eV": 0.47, "band_gap_with_spin_orbit_eV": 0.0, "magnetic_order": "none"}, "notes_on_the_results": {"notes": ["With 2% less and more volume (steps of 0.02 in ln V), and the shape and atoms relaxed, the pressure changes by +0.86 and −0.78 GPa, which is a bulk modulus of 40.9 GPa. Each 1% of volume changes a by 0.19% and c by 0.62%.", "The r²SCAN+rVV10 gap changes by −14 meV when squeezed and by +10 meV when stretched, so dE/d ln V is 0.58 eV and dE/dP is −14.2 meV per GPa.", "The gap stays direct, so the least direct gap has nearly the same slope.", "A slope of under 1 eV in the volume is within the method's error, so even its sign is unsure.", "Spin–orbit coupling closes the gap in r²SCAN+rVV10, so these values, which leave it out, may be far off."]}, "run_times": {"this_property": ["r²SCAN+rVV10 relaxation in a fixed cell, 5 runs (8 atoms, 192 k-points): from 8 s (1 step) to 16 s (2 steps) on 16 vCPUs (Intel Xeon), summing to 57 s.", "r²SCAN+rVV10 single point with band energies, 3 runs (8 atoms, 100 k-points, bands at 30 k-points): 18 to 19 s each on 4 vCPUs (Intel Xeon), summing to 56 s.", "Together these used 19 vCPU-minutes."]}}